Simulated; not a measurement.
{"formula": "Sr3V2O7", "space_group": "I4/mmm", "property": "a calculation that gave no result", "of": {"calculation": "magnetocrystalline anisotropy", "settings": {"functional": "r2SCAN", "self-consistent": false}}, "method": {"name": "magnetocrystalline anisotropy, for the crystal as relaxed in r²SCAN+U (U = 1 eV on V)", "program": "dft"}, "notes": ["The remaining notes are on the crystal's structure and ground state.", "The measured crystal that matches it was made under high pressure, and may be only metastable at normal pressure.", "r²SCAN+U can choose the wrong magnetic order, or give one to a crystal that really has none.", "A U can give moments to a compound with one d electron that really has none, as it does the metal SrVO₃, and VO₂, whose ions really pair."], "caution": "The crystal's structure or ground state is in some doubt; see the notes after the results.", "structure": {"cell": {"a": 3.917, "c": 19.708}, "sites": [["Sr", "2a", 0, 0, 0], ["Sr", "4e", 0, 0, 0.1802], ["V", "4e", 0, 0, 0.4025], ["O", "2b", 0, 0, 0.5], ["O", "4e", 0, 0, 0.3083], ["O", "8g", 0, 0.5, 0.0953]], "relaxed_in": "r²SCAN+U (U = 1 eV on V)", "starting_structure": "a measured one from the Crystallography Open Database"}, "ground_state": {"method": "r²SCAN+U", "program": "dft", "energy_above_hull_meV_per_atom": 7, "magnetic_order": "antiferromagnetic", "kind_of_order_is_decided_in_this_method": false}, "notes_on_the_results": {"notes": ["The anisotropy is not settled, since r²SCAN loses the gap that the crystal has in its ground state. The finest k-mesh has 189 points, with a smearing of 0.1 eV.", "The remaining notes are on the crystal's structure and ground state.", "The magnetic order is undecided, since a last start reached a state below the one that is given, and no other orders were tried there.", "Against the structure on which the magnetic orders were first compared, the lowest one's relaxation strains the crystal by up to 1.9% and shifts atoms by up to 0.07 Å.", "Relaxed from bonds that are long and short in turn from ion to ion, which the starting structure's symmetry forbids, the crystal reaches a state with parallel spins that lies 43 meV per V below the state that is given, with a gap of about 0.6 eV. That shifts atoms by up to 0.07 Å, and the gain includes any tilts or other moves that come with it. So it would distort, and the values are the undistorted crystal's."]}, "run_times": {"this_calculation": ["r²SCAN single point with force-theorem magnetic anisotropy, stopped by an error (24 atoms, 75 k-points, spin-polarised): 81 s on 16 vCPUs (AMD EPYC).", "r²SCAN single point, 2 runs (24 atoms, spin-polarised): 18 s (75 k-points) and 34 s (189 k-points) on 16 vCPUs (AMD EPYC).", "pymatgen, Ewald sums of magnetic dipoles: 2 s on 4 vCPUs (AMD EPYC).", "Together these used 36 vCPU-minutes."]}}